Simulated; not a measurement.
{"formula": "Al7BN8", "space_group": "Cm", "property": "a dopant's or impurity's charge states, levels and formation energy", "of": {"defect": "Cr on Al's site", "site": ["Al", "4b", 0.3422, 0.2447, 0.1726]}, "series": ["Guests on Al's site in Al7BN8 (Cm)", "Cr on Al's site in different crystals"], "results": {"r²SCAN": {"method": {"name": "r²SCAN supercell at one k-point, searched from several starting structures in PBEsol, corrected for its size, and set against HSE06's band edges, with the energies of the states that are stable or nearly so from a larger supercell of 240 atoms", "program": "VASP 6.6.1 for the supercells and the alignment of the band edges, and our DFT code for the host's permittivities, gap in HSE06 and competing phases, with our own scripts for the search, the relaxations and the size correction", "known_error": "As it's run here, against 45 measured levels of 3d metals on a site (19 in Si or Ge), this method was 0.21 eV off on average, or 17% of the gap (101% at worst), and mostly too high, where guessing mid-gap is 24% off. Any that it didn't find in the gap (8) count as at its edge. That missed our pass mark, since it often mistook the change from one guest to another. As it's run here, 30 levels of 3d metals were 0.19 eV from measured ones on average, or 22% of their mean depth, and mostly too high. Any that it didn't find in the gap (1) count as at its edge. The tests of the method as it's run here weren't blind: the calculation, and our rules for which values count, were refined after results on those cases had been seen, though nothing was fitted to them. With earlier builds and no larger supercell, a blind test passed our mark on 28 levels of Ti to Cu, nearly all in tetrahedral semiconductors, whose depths were 0.18 eV from measured ones on average (21% of the mean depth), though both in gaps of over 3.5 eV were 0.8 eV too high. Formation energies were checked only for 8 interstitial 3d metals in Si, and were 0.43 eV (16%) from measured ones on average, and mostly too low.", "formation_energies": "They are VASP's, all lowered by 0.07 eV, which is our DFT code's difference from it on single points at a charge of +1, each with its own elements. That is because VASP's PAW files here are lighter."}, "values": {"host_band_gap_in_HSE06_eV": 5.08, "stable_charges": [3, 2, 1, 0, -1, -2], "transition_levels": [{"charges": "+3/+2", "above_valence_band_eV": 0.74, "below_conduction_band_eV": 4.34}, {"charges": "+2/+1", "above_valence_band_eV": 1.24, "below_conduction_band_eV": 3.84}, {"charges": "+1/0", "above_valence_band_eV": 2.8, "below_conduction_band_eV": 2.28}, {"charges": "0/-1", "above_valence_band_eV": 3.6, "below_conduction_band_eV": 1.49}, {"charges": "-1/-2", "below_conduction_band_eV": 0.52}], "formation_energy_with_fermi_level_at_valence_band_top_eV": {"+3": -3.38, "+2": -2.63, "+1": -1.39, "0": 1.41, "-1": 5.01, "-2": 9.57, "-3": 14.71}, "formation_energy_with_fermi_level_in_mid_gap_eV": 1.15, "growth_for_these_energies": {"favours_the_defect": "most", "chemical_potentials_from_elements_at_0_K_eV": {"Cr": 0.0, "Al": -1.51}, "in_equilibrium_with": ["the phases into which the crystal would decompose, in its place", "solid CrN from the Materials Project", "solid AlN from the Materials Project"]}, "unpaired_electrons": {"+3": 0, "+2": 1, "+1": 2, "0": 3, "-1": 4, "-2": null}, "capture_of_a_carrier": {"charge_before": 0, "captures": "hole", "zero_phonon_line_eV": 2.8, "relaxation_energy_eV": 1.08, "mean_phonon_energy_meV": 67, "huang_rhys_factor": 16.2, "classical_barrier_to_nonradiative_capture_eV": 0.68, "emission_peak_if_radiative_eV": 1.72, "emission_width_at_300_K_eV": 0.68}}, "bader_charges": {"method": "Bader's partition of r²SCAN's density in our DFT code, on VASP's structures and spins, in units of e. They are usually much smaller than formal charges.", "by_the_cell's_charge": {"+3": {"guest": 1.89, "atom_that_it_replaces": 2.5, "nearest_neighbours": [{"element": "N", "count": 4, "mean_charge": -1.78, "in_the_perfect_crystal": -2.45}]}, "+2": {"guest": 1.82, "atom_that_it_replaces": 2.5, "nearest_neighbours": [{"element": "N", "count": 4, "mean_charge": -1.93, "in_the_perfect_crystal": -2.45}]}, "+1": {"guest": 1.72, "atom_that_it_replaces": 2.5, "nearest_neighbours": [{"element": "N", "count": 4, "mean_charge": -2.09, "in_the_perfect_crystal": -2.45}]}, "0": {"guest": 1.56, "atom_that_it_replaces": 2.5, "nearest_neighbours": [{"element": "N", "count": 4, "mean_charge": -2.24, "in_the_perfect_crystal": -2.45}]}, "−1": {"guest": 1.24, "atom_that_it_replaces": 2.5, "nearest_neighbours": [{"element": "N", "count": 4, "mean_charge": -2.33, "in_the_perfect_crystal": -2.45}]}, "−2": {"guest": 0.83, "atom_that_it_replaces": 2.5, "nearest_neighbours": [{"element": "N", "count": 4, "mean_charge": -2.4, "in_the_perfect_crystal": -2.45}]}}}, "second_code": {"method": "Our DFT code repeated the stable states in r²SCAN as single points on VASP's structures and spins, with its own PAW files and its own energies of the elements. It then searched each for a lower electronic state, with the spin free and the atoms held. The structures, the band edges, any change in a larger supercell and any hydrogen-like estimate are taken from the first calculation, so those aren't checked.", "levels_above_valence_band": {"(+3/+2)": {"VASP_eV": 0.74, "dft_eV": 0.76, "difference_as_percent_of_the_gap": 0.2}, "(+2/+1)": {"VASP_eV": 1.24, "dft_eV": 1.24, "difference_as_percent_of_the_gap": 0.0}, "(+1/0)": {"VASP_eV": 2.8, "dft_eV": 2.81, "difference_as_percent_of_the_gap": 0.2}, "(0/−1)": {"VASP_eV": 3.6, "dft_eV": 3.61, "difference_as_percent_of_the_gap": 0.1}, "(−1/−2)": {"difference_as_percent_of_the_gap": 0.0}}, "formation_energy_from_the_elements_in_mid_gap": {"VASP_eV": 2.73, "dft_eV": 2.66, "difference_as_percent": -2.6}, "search_by_charge": {"+3": "It found no state more than 0.05 eV lower.", "+2": "It found no state more than 0.05 eV lower.", "+1": "It found no state more than 0.05 eV lower.", "0": "It found no state more than 0.05 eV lower.", "−1": "It found no state more than 0.05 eV lower.", "−2": "It found no state more than 0.05 eV lower."}}, "g0w0": {"method": "Our DFT code ran G₀W₀ from r²SCAN, without spin–orbit coupling, on the host's own cell, with a k-mesh of 3×3×3, and on the defect's closed shells, with the supercell's 96 sites and one k-point. A closed shell's quasiparticle gives the level with the atoms held, and our own code corrects that for the cell's size, taking its charge as a point. VASP's energy of the relaxation that follows is added where an electron leaves, and subtracted where one arrives. A level that takes several electrons at once is the mean of its steps. These levels weren't converged in the cell's size or checked against measurements, and a d or f level can depend strongly on the functional from which G₀W₀ starts.", "host's_gap_eV": 5.84, "levels": {"(+3/+2)": {"r²SCAN's_level_as_percent_of_HSE06's_gap": 15, "G₀W₀'s_level_above_its_valence_band_eV": 0.94, "as_percent_of_its_gap": 16, "steps": [{"from_charge": 3, "to_charge": 2, "G₀W₀'s_level_with_the_atoms_held_eV": 1.54, "r²SCAN's_relaxation_energy_eV": 0.64, "change_in_a_larger_supercell_eV": 0.04}]}}}}, "HSE06": {"method": {"name": "HSE06 supercell at one k-point, with the atoms relaxed from where r²SCAN left them after a search in PBEsol, and corrected for its size, with r²SCAN's changes of energy in a larger supercell of 240 atoms", "program": "Our DFT code, after the semilocal runs in VASP 6.6.1, with our own scripts for the search, the relaxations and the size correction", "known_error": "As it's run here, against 45 measured levels of 3d metals on a site (19 in Si or Ge), this method was 0.18 eV off on average, or 16% of the gap (101% at worst), where guessing mid-gap is 24% off. Any that it didn't find in the gap (7) count as at its edge. That missed our pass mark, since it often mistook the change from one guest to another. As it's run here, 30 levels of 3d metals were 0.18 eV from measured ones on average, or 21% of their mean depth. Any that it didn't find in the gap (5) count as at its edge. The tests of the method as it's run here weren't blind: the calculation, and our rules for which values count, were refined after results on those cases had been seen, though nothing was fitted to them."}, "values": {"host_band_gap_eV": 5.04, "stable_charges": [3, 2, 1, 0, -1, -2], "transition_levels": [{"charges": "+3/+2", "above_valence_band_eV": 0.24, "below_conduction_band_eV": 4.81}, {"charges": "+2/+1", "above_valence_band_eV": 0.76, "below_conduction_band_eV": 4.29}, {"charges": "+1/0", "above_valence_band_eV": 2.4, "below_conduction_band_eV": 2.64}, {"charges": "0/-1", "above_valence_band_eV": 3.36, "below_conduction_band_eV": 1.69}, {"charges": "-1/-2", "above_valence_band_eV": 4.48, "below_conduction_band_eV": 0.57}], "capture_of_a_carrier": {"charge_before": 1, "captures": "electron", "zero_phonon_line_eV": 2.64, "relaxation_energy_eV": 1.36, "mean_phonon_energy_meV": 76, "huang_rhys_factor": 18.0, "classical_barrier_to_nonradiative_capture_eV": 0.3, "emission_peak_if_radiative_eV": 1.28, "emission_width_at_300_K_eV": 0.8}}}, "DD-RSH-CAM": {"method": {"name": "DD-RSH-CAM supercell at one k-point, with the atoms relaxed from where r²SCAN left them after a search in PBEsol, and corrected for its size, with r²SCAN's changes of energy in a larger supercell of 240 atoms", "program": "Our DFT code, after the semilocal runs in VASP 6.6.1, with our own scripts for the search, the relaxations and the size correction", "known_error": "As it's run here, against 42 measured levels of 3d metals on a site (19 in Si or Ge), this method was 0.23 eV off on average, or 19% of the gap (89% at worst), where guessing mid-gap is 24% off. Any that it didn't find in the gap (7) count as at its edge. That missed our pass mark, since it often mistook the change from one guest to another. It gave no value for 3 more. As it's run here, 27 levels of 3d metals were 0.44 eV from measured ones on average, or 51% of their mean depth. We count that as a miss. Any that it didn't find in the gap (7) count as at its edge. It gave no value for 3 more, which may be the harder ones. The tests of the method as it's run here weren't blind: the calculation, and our rules for which values count, were refined after results on those cases had been seen, though nothing was fitted to them."}, "values": {"host_band_gap_eV": 5.89, "stable_charges": [3, 2, 1, 0, -1, -2, -3], "transition_levels": [{"charges": "+3/+2", "above_valence_band_eV": 0.1, "below_conduction_band_eV": 5.79}, {"charges": "+2/+1", "above_valence_band_eV": 0.65, "below_conduction_band_eV": 5.24}, {"charges": "+1/0", "above_valence_band_eV": 2.5, "below_conduction_band_eV": 3.4}, {"charges": "0/-1", "above_valence_band_eV": 3.8, "below_conduction_band_eV": 2.1}, {"charges": "-1/-2", "above_valence_band_eV": 5.2, "below_conduction_band_eV": 0.69}, {"charges": "-2/-3", "above_valence_band_eV": 5.7, "below_conduction_band_eV": 0.2}], "capture_of_a_carrier": {"charge_before": 1, "captures": "electron", "zero_phonon_line_eV": 3.4, "relaxation_energy_eV": 1.46, "mean_phonon_energy_meV": 83, "huang_rhys_factor": 17.6, "classical_barrier_to_nonradiative_capture_eV": 0.65, "emission_peak_if_radiative_eV": 1.94, "emission_width_at_300_K_eV": 0.85}}}}, "formation_energy_from_the_elements_in_mid_gap": {"about": "The guest comes from its element at 0 K, and any atom that it replaces returns to its own, so no compound limits their chemical potentials. The Fermi level is in the middle of HSE06's gap, and each method has its own lowest charge there. The elements have r²SCAN's structures and magnetic orders in each method, but for weak moments and moves worth under 0.05 eV, and any change that r²SCAN found in a larger supercell is added in each. Unless it's noted otherwise, the r²SCAN and rev-vdW-DF2 values are VASP's, shifted by our DFT code's difference from it on single points in r²SCAN. The HSE06 value comes from the same code and supercells as its levels, with no dispersion forces. The rev-vdW-DF2 value comes from single points in VASP on r²SCAN's structures and spins, at each charge within 0.5 eV of the lowest in r²SCAN. HSE06's and rev-vdW-DF2's formation energies haven't been checked against measurements. The charge in mid-gap is +1 in r²SCAN, 0 in HSE06, +1 in rev-vdW-DF2. HSE06's value rests on elemental Cr, and a hybrid is poorly suited to a magnetic metal.", "r²SCAN": {"program": "VASP, shifted towards our DFT code", "charge": 1, "energy_eV": 2.66}, "HSE06": {"program": "our DFT code", "charge": 0, "energy_eV": 2.73, "by_charge_with_fermi_level_at_valence_band_top_eV": {"+3": -0.66, "+2": -0.42, "+1": 0.33, "0": 2.73, "−1": 6.09, "−2": 10.57}}, "rev-vdW-DF2": {"program": "VASP, shifted towards our DFT code", "charge": 1, "energy_eV": 2.92}, "agreement": {"on_the_sign": "they agree", "spread_eV": 0.26, "spread_as_percent_of_the_mean_size": 9}}, "explaining_quantities": {"about": "These are for the first supercell, and the charges that came out stable, except those whose energy is only an estimate. Each functional relaxes from the last one's structure, and stops once it's predicted to gain under 8 meV more (16 in r²SCAN, after its first step), so distances may be a few hundredths of an Å off its own minimum, or still the last one's. One k-point can split bonds that should be equal, by as much as 6% for a soft centre in a narrow gap, and so a splitting of that size doesn't show a real distortion. A guest's move off its site may be false too. Orbitals are Kohn–Sham ones at the supercell's one k-point, which misses the band edges, and count from that functional's own valence-band top with no correction for the cell's charge, so they aren't transition levels. The nearest atoms needn't all be bonded.", "host_band_edges_on_r²SCAN's_structure_with_the_mean_potentials_aligned": {"r²SCAN": {"valence_band_top_eV": 0.0, "conduction_band_bottom_eV": 4.35}, "HSE06": {"valence_band_top_eV": -0.65, "conduction_band_bottom_eV": 4.43}}, "host_static_permittivity_in_r²SCAN_principal_values": [8.9, 9.5, 9.6], "r²SCAN": {"moments_and_shares": "within VASP's atomic spheres", "nearest_atoms_of_the_replaced_atom_Å": {"N": [1.85, 1.88, 1.93, 1.93]}, "by_charge": {"+3": {"nearest_atoms_Å": {"N": [1.69, 1.69, 1.8, 1.8]}, "guest_off_its_site_Å": 0.12, "largest_move_of_a_host_atom_Å": 0.49, "the_cell's_moment_μB": 0, "highest_filled_orbital": {"eV": -0.3, "percent_on_the_guest": 0}, "lowest_empty_orbital": {"eV": 1.19, "percent_on_the_guest": 74}}, "+2": {"nearest_atoms_Å": {"N": [1.74, 1.75, 1.84, 1.86]}, "guest_off_its_site_Å": 0.12, "largest_move_of_a_host_atom_Å": 0.47, "the_cell's_moment_μB": 1, "moment_on_the_guest_μB": 1.0, "highest_filled_orbital": {"eV": 0.81, "percent_on_the_guest": 68}, "lowest_empty_orbital": {"eV": 1.56, "percent_on_the_guest": 72}}, "+1": {"nearest_atoms_Å": {"N": [1.77, 1.88, 1.91, 1.91]}, "guest_off_its_site_Å": 0.12, "largest_move_of_a_host_atom_Å": 0.48, "the_cell's_moment_μB": 2, "moment_on_the_guest_μB": 1.8, "highest_filled_orbital": {"eV": 0.95, "percent_on_the_guest": 67}, "lowest_empty_orbital": {"eV": 3.02, "percent_on_the_guest": 70}}, "0": {"nearest_atoms_Å": {"N": [1.93, 1.97, 2.0, 2.01]}, "guest_off_its_site_Å": 0.12, "largest_move_of_a_host_atom_Å": 0.15, "the_cell's_moment_μB": 3, "moment_on_the_guest_μB": 2.55, "highest_filled_orbital": {"eV": 1.86, "percent_on_the_guest": 70}, "lowest_empty_orbital": {"eV": 2.99, "percent_on_the_guest": 72}}, "-1": {"nearest_atoms_Å": {"N": [2.03, 2.04, 2.05, 2.08]}, "guest_off_its_site_Å": 0.22, "largest_move_of_a_host_atom_Å": 0.24, "the_cell's_moment_μB": 4, "moment_on_the_guest_μB": 2.99, "highest_filled_orbital": {"eV": 2.43, "percent_on_the_guest": 63}, "lowest_empty_orbital": {"eV": 3.64, "percent_on_the_guest": 76}}, "-2": {"is_settled": false, "nearest_atoms_Å": {"N": [2.06, 2.06, 2.17, 2.19]}, "guest_off_its_site_Å": 0.35, "largest_move_of_a_host_atom_Å": 0.29, "the_cell's_moment_μB": 5, "moment_on_the_guest_μB": 3.31, "highest_filled_orbital": {"eV": 3.02, "percent_on_the_guest": 72}, "lowest_empty_orbital": {"eV": 4.38, "percent_on_the_guest": 32}}}}, "HSE06": {"moments_and_shares": "Hirshfeld's and Voronoi's, in our DFT code", "nearest_atoms_of_the_replaced_atom_Å": {"N": [1.85, 1.88, 1.93, 1.93]}, "by_charge": {"+3": {"nearest_atoms_Å": {"N": [1.66, 1.66, 1.79, 1.79]}, "guest_off_its_site_Å": 0.12, "largest_move_of_a_host_atom_Å": 0.49, "the_cell's_moment_μB": 0, "highest_filled_orbital": {"eV": -0.31, "percent_on_the_guest": 0}, "lowest_empty_orbital": {"eV": 2.34, "percent_on_the_guest": 62}}, "+2": {"nearest_atoms_Å": {"N": [1.72, 1.73, 1.82, 1.84]}, "guest_off_its_site_Å": 0.12, "largest_move_of_a_host_atom_Å": 0.47, "the_cell's_moment_μB": 1, "moment_on_the_guest_μB": 1.01, "highest_filled_orbital": {"eV": 0.17, "percent_on_the_guest": 40}, "lowest_empty_orbital": {"eV": 2.7, "percent_on_the_guest": 58}}, "+1": {"nearest_atoms_Å": {"N": [1.75, 1.86, 1.89, 1.9]}, "guest_off_its_site_Å": 0.12, "largest_move_of_a_host_atom_Å": 0.51, "the_cell's_moment_μB": 2, "moment_on_the_guest_μB": 1.85, "highest_filled_orbital": {"eV": 0.45, "percent_on_the_guest": 36}, "lowest_empty_orbital": {"eV": 4.09, "percent_on_the_guest": 52}}, "0": {"nearest_atoms_Å": {"N": [1.91, 1.96, 1.99, 2.0]}, "guest_off_its_site_Å": 0.12, "largest_move_of_a_host_atom_Å": 0.14, "the_cell's_moment_μB": 3, "moment_on_the_guest_μB": 2.69, "highest_filled_orbital": {"eV": 1.33, "percent_on_the_guest": 48}, "lowest_empty_orbital": {"eV": 4.02, "percent_on_the_guest": 52}}, "-1": {"nearest_atoms_Å": {"N": [2.03, 2.05, 2.06, 2.07]}, "guest_off_its_site_Å": 0.17, "largest_move_of_a_host_atom_Å": 0.22, "the_cell's_moment_μB": 4, "moment_on_the_guest_μB": 3.34, "highest_filled_orbital": {"eV": 2.42, "percent_on_the_guest": 51}, "lowest_empty_orbital": {"eV": 4.95, "percent_on_the_guest": 55}}, "-2": {"nearest_atoms_Å": {"N": [2.06, 2.06, 2.15, 2.19]}, "guest_off_its_site_Å": 0.31, "largest_move_of_a_host_atom_Å": 0.28, "the_cell's_moment_μB": 5, "moment_on_the_guest_μB": 3.78, "highest_filled_orbital": {"eV": 3.06, "percent_on_the_guest": 50}, "lowest_empty_orbital": {"eV": 5.34, "percent_on_the_guest": 17}}}}, "DD-RSH-CAM": {"moments_and_shares": "Hirshfeld's and Voronoi's, in our DFT code", "nearest_atoms_of_the_replaced_atom_Å": {"N": [1.85, 1.88, 1.93, 1.93]}, "by_charge": {"+3": {"nearest_atoms_Å": {"N": [1.66, 1.66, 1.78, 1.78]}, "guest_off_its_site_Å": 0.14, "largest_move_of_a_host_atom_Å": 0.5, "the_cell's_moment_μB": 0, "highest_filled_orbital": {"eV": -0.33, "percent_on_the_guest": 0}, "lowest_empty_orbital": {"eV": 3.56, "percent_on_the_guest": 61}}, "+2": {"nearest_atoms_Å": {"N": [1.71, 1.72, 1.82, 1.83]}, "guest_off_its_site_Å": 0.12, "largest_move_of_a_host_atom_Å": 0.49, "the_cell's_moment_μB": 1, "moment_on_the_guest_μB": 1.22, "highest_filled_orbital": {"eV": -0.09, "percent_on_the_guest": 5}, "lowest_empty_orbital": {"eV": 3.66, "percent_on_the_guest": 56}}, "+1": {"nearest_atoms_Å": {"N": [1.75, 1.86, 1.89, 1.89]}, "guest_off_its_site_Å": 0.13, "largest_move_of_a_host_atom_Å": 0.52, "the_cell's_moment_μB": 2, "moment_on_the_guest_μB": 1.97, "highest_filled_orbital": {"eV": 0.05, "percent_on_the_guest": 12}, "lowest_empty_orbital": {"eV": 5.13, "percent_on_the_guest": 50}}, "0": {"nearest_atoms_Å": {"N": [1.91, 1.96, 2.0, 2.0]}, "guest_off_its_site_Å": 0.12, "largest_move_of_a_host_atom_Å": 0.14, "the_cell's_moment_μB": 3, "moment_on_the_guest_μB": 2.77, "highest_filled_orbital": {"eV": 0.66, "percent_on_the_guest": 27}, "lowest_empty_orbital": {"eV": 5.19, "percent_on_the_guest": 49}}, "-1": {"nearest_atoms_Å": {"N": [2.04, 2.08, 2.08, 2.09]}, "guest_off_its_site_Å": 0.14, "largest_move_of_a_host_atom_Å": 0.23, "the_cell's_moment_μB": 4, "moment_on_the_guest_μB": 3.48, "highest_filled_orbital": {"eV": 2.06, "percent_on_the_guest": 48}, "lowest_empty_orbital": {"eV": 6.36, "percent_on_the_guest": 32}}, "-2": {"nearest_atoms_Å": {"N": [2.06, 2.06, 2.16, 2.23]}, "guest_off_its_site_Å": 0.32, "largest_move_of_a_host_atom_Å": 0.29, "the_cell's_moment_μB": 5, "moment_on_the_guest_μB": 3.85, "highest_filled_orbital": {"eV": 3.18, "percent_on_the_guest": 37}, "lowest_empty_orbital": {"eV": 6.32, "percent_on_the_guest": 13}}, "-3": {"nearest_atoms_Å": {"N": [2.05, 2.06, 2.18, 2.24]}, "guest_off_its_site_Å": 0.36, "largest_move_of_a_host_atom_Å": 0.32, "the_cell's_moment_μB": 4, "moment_on_the_guest_μB": 3.59, "highest_filled_orbital": {"eV": 3.47, "percent_on_the_guest": 14}, "lowest_empty_orbital": {"eV": 6.77, "percent_on_the_guest": 2}}}}}, "structure": {"host": {"relaxed_in": "r²SCAN", "relaxed_by": "our DFT code", "cell": {"a": 9.766, "b": 6.092, "c": 7.183, "beta": 132.7}, "sites": [["Al", "2a", 0, 0, 0], ["Al", "2a", 0.0951, 0, 0.6771], ["Al", "2a", 0.5158, 0, 0.004], ["Al", "4b", 0.2637, 0.2519, 0.5113], ["Al", "4b", 0.3422, 0.2447, 0.1726], ["B", "2a", 0.5887, 0, 0.6741], ["N", "2a", 0.3234, 0, 0.0039], ["N", "2a", 0.4203, 0, 0.671], ["N", "2a", 0.7938, 0, 0.9766], ["N", "2a", 0.9055, 0, 0.6749], ["N", "4b", 0.0727, 0.2707, 0.5221], ["N", "4b", 0.1504, 0.2458, 0.1743]], "starting_structure": "an ordered model of a disordered alloy, made by putting other elements into a structure from the Materials Project or the Crystallography Open Database and relaxing it with the learned potential PET-OMat"}, "defect_in_r²SCAN": {"supercell_vectors_Å": [[9.766, 0.0, 0.005], [4.883, -9.137, 0.003], [-0.018, 0.0, -10.558]], "the_16_nearest_atoms_from_the_guest_by_charge_Å": {"+3": [["N", 0.48, 1.43, -0.75], ["N", 0.57, 0.08, 1.59], ["N", 0.57, -1.47, -0.87], ["N", -1.8, -0.05, -0.02], ["Al", 2.41, 1.48, -0.9], ["Al", -2.37, 1.53, -0.99], ["N", 3.02, -0.02, -0.03], ["Al", -2.44, -0.07, 1.81], ["Al", 2.52, -0.02, 1.73], ["Al", -0.06, 1.59, 2.62], ["Al", -0.08, -3.07, 0.01], ["Al", -0.09, -1.53, -2.68], ["Al", 2.54, -1.55, -0.92], ["Al", -0.07, 3.12, 0.06], ["Al", -2.56, -1.61, -0.97], ["B", -0.24, -1.99, 2.82]], "+2": [["N", 0.6, 0.14, 1.63], ["N", 0.49, 1.49, -0.79], ["N", 0.56, -1.5, -0.9], ["N", -1.85, -0.06, -0.03], ["Al", 2.38, 1.49, -0.91], ["Al", -2.37, 1.51, -0.98], ["N", 3.01, -0.02, -0.04], ["Al", -2.44, -0.06, 1.79], ["Al", 2.49, 0.0, 1.72], ["Al", -0.06, 1.59, 2.61], ["Al", -0.09, -3.06, 0.0], ["Al", -0.09, -1.53, -2.67], ["Al", 2.5, -1.54, -0.93], ["Al", -0.07, 3.1, 0.04], ["Al", -2.56, -1.58, -0.96], ["B", -0.23, 1.47, -3.1]], "+1": [["N", 0.62, 0.21, 1.65], ["N", 0.59, -1.58, -0.84], ["N", 0.43, 1.52, -1.08], ["N", -1.91, -0.08, 0.05], ["Al", 2.36, 1.47, -0.89], ["Al", -2.41, 1.49, -0.87], ["N", 2.99, -0.03, 0.01], ["Al", -0.07, -1.57, -2.59], ["Al", 2.47, 0.0, 1.78], ["B", -0.11, 1.49, -2.65], ["Al", -2.43, -0.06, 1.85], ["Al", -0.06, 3.06, 0.05], ["Al", 2.49, -1.57, -0.86], ["Al", -0.08, -3.07, 0.07], ["Al", -0.05, 1.58, 2.68], ["Al", -2.56, -1.59, -0.88]], "0": [["N", 0.56, -1.58, -0.95], ["N", -1.97, -0.03, -0.03], ["N", 0.45, -0.22, 1.93], ["N", 0.39, 1.57, -1.19], ["N", 2.85, 0.02, -0.02], ["Al", 2.28, 1.52, -0.98], ["Al", 2.37, -0.06, 1.78], ["Al", -2.45, 1.51, -0.95], ["Al", 2.43, -1.55, -0.94], ["Al", -0.1, -3.03, -0.02], ["Al", -0.09, 1.49, 2.65], ["Al", -2.51, -0.03, 1.76], ["Al", -0.1, -1.53, -2.66], ["Al", -0.1, 3.08, -0.06], ["B", -0.13, -1.57, 2.65], ["B", -0.14, 1.53, -2.71]], "-1": [["N", -2.02, -0.14, -0.08], ["N", 0.47, -0.37, 1.95], ["N", 0.4, 1.52, -1.32], ["N", 0.56, -1.72, -1.03], ["N", 2.83, -0.09, -0.08], ["Al", -0.09, 1.36, 2.52], ["Al", 2.27, 1.42, -1.05], ["Al", -0.11, 2.91, -0.11], ["Al", 2.35, -0.17, 1.73], ["Al", -2.46, 1.39, -1.0], ["Al", -2.51, -0.13, 1.69], ["Al", 2.4, -1.67, -1.0], ["B", -0.12, -1.67, 2.6], ["Al", -0.1, -3.13, -0.09], ["B", -0.14, 1.43, -2.78], ["Al", -0.1, -1.64, -2.71]], "-2, not settled": [["N", 0.39, 1.44, -1.43], ["N", 0.46, -0.51, 1.95], ["N", 0.57, -1.8, -1.07], ["N", -2.16, -0.28, -0.15], ["Al", -0.1, 1.24, 2.43], ["Al", 2.23, 1.24, -1.05], ["Al", -0.11, 2.77, -0.16], ["Al", 2.31, -0.28, 1.61], ["Al", -2.47, 1.27, -1.06], ["N", 2.96, -0.25, -0.15], ["Al", -2.52, -0.25, 1.63], ["B", -0.14, -1.79, 2.56], ["B", -0.16, 1.33, -2.85], ["Al", 2.4, -1.77, -1.04], ["Al", -0.11, -3.21, -0.15], ["Al", -0.11, -1.74, -2.74]]}}}, "notes": {"on all the methods": ["Charges from +3 to −3 were calculated, in a supercell of 96 atoms whose images lie 9.8 Å apart. There, at one mean-value k-point, away from Γ, VASP relaxed 208 defect structures with PBEsol, and then, with r²SCAN, the best at each charge that the defect held. A relaxation stops, often at its first step in the second functional, once it is predicted to gain under 4 meV more in the first or 8 meV in the second (16 after its first step), and that gain is counted. One that runs out of steps may have up to 50 meV left. The size correction (after Kumagai and Oba) uses a static permittivity of 8.9 to 9.6 by axis. Of the structures in PBEsol, 52 began from random distortions on the reported site, at charges of +3, +2, +1, 0, −1, −2 and −3. Where PBEsol left other forms near the best there, the lowest few were relaxed in r²SCAN too. Last, four in PBEsol began from the best structure of a nearby charge. That stage, with its finds carried to nearby charges, lowered the first supercell's own state by 0.23 eV at +1. Each of three sites of Al had its own search through the charges. The numbers here are for the site Al5, on which the defect costs least in r²SCAN, to within 0.05 eV, at a charge of 0. Of the five sites that Al has, only three were calculated.", "The levels on the other sites are only for information, and are from r²SCAN's energies in the first supercell, counted from HSE06's valence-band top.", "Only the nearest neighbours are listed, so longer bonds may be left out.", "An element's sites are numbered in the order in which the structure lists them.", "Every value leaves out spin–orbit coupling, which in r²SCAN hardly changes the host's gap.", "The host was relaxed with its symmetry kept. On a coarser k-mesh that both codes took, VASP's gap with the supercell's PAW files differs from our DFT code's in HSE06 by −0.005 eV (−0.1%), and in DD-RSH-CAM by −0.019 eV (−0.3%).", "DD-RSH-CAM's share of exact exchange comes from the electronic permittivity in r²SCAN, and wasn't made self-consistent. Fitted to the screening in the random-phase approximation on r²SCAN's bands, its inverse range is 1.45 Å⁻¹.", "The search can still miss a lower structure. In 91 settled defects of a random sample, twelve further random starting structures at each charge that they held lowered the least energy at some Fermi level by over 0.1 eV in 11, in r²SCAN's first supercell. The median of those falls was 0.4 eV (17% of the gap), and the largest 1.9 eV. Counting unstable charges too, 27 of 424 states fell by over 0.1 eV. This record's values include no such further random structures.", "At a charge of +1, the stage with random starts replaced the search's earlier state, for a gain of under 0.5 eV. That earlier state didn't go on to any larger supercell or hybrid, where it could be the lower. ", "To scale any error here, 0.1 eV is 2% of this crystal's gap in HSE06. The tests and other runs of ours that the methods' notes cite mostly used earlier builds of the programs."], "on r²SCAN": ["Aligned by the mean electrostatic potential, HSE06's valence-band top lies 0.65 eV below r²SCAN's, and its conduction-band bottom 0.08 eV above r²SCAN's, whose gap is 4.35 eV with the supercell's settings. Unless it is said below, a deep level stays put while those edges move, so its depth changes by that edge's shift.", "With r²SCAN, VASP also relaxed the states that are stable or nearly so in a larger supercell, of 240 atoms whose images lie 14.4 Å apart, and corrected them likewise. That changed their energies by −0.05 eV at +3, −0.01 eV at +2, −0.01 eV at +1, −0.01 eV at 0, 0.00 eV at −1, −0.02 eV at −2 and +0.01 eV at −3. The results include those changes, while the structures and the relaxation that follows a capture are the first cell's. Any other charge takes the change of the nearest one that was repeated. Counting from the valence-band top, the first cell alone gave (+3/+2) at 0.70 eV; (+2/+1) at 1.24 eV; (+1/0) at 2.81 eV; (0/−1) at 3.59 eV; (−1/−2) at 4.58 eV.", "At a charge of +3, it has 4 N at 1.69 to 1.80 Å, where Al had 4 N at 1.85 to 1.93 Å. At a charge of +2, with one unpaired electron and 87% of the atoms' spin on one Cr, it has 4 N at 1.74 to 1.86 Å, where Al had 4 N at 1.85 to 1.93 Å. At a charge of +1, with two unpaired electrons and 94% of the atoms' spin on one Cr, it has 4 N at 1.77 to 1.91 Å, where Al had 4 N at 1.85 to 1.93 Å. At a charge of 0, with three unpaired electrons and 96% of the atoms' spin on one Cr, it has 4 N at 1.93 to 2.01 Å, where Al had 4 N at 1.85 to 1.93 Å. At a charge of −1, with four unpaired electrons and 93% of the atoms' spin on one Cr, it has 4 N at 2.03 to 2.08 Å, where Al had 4 N at 1.85 to 1.93 Å.", "These energies put the crystal 135 meV per atom above its competing phases of other formulas, so it is taken as level with them, which narrows the chemical potentials' range or fixes them.", "At a charge of 0 the defect can capture a hole from the valence-band top, which frees 2.80 eV. The atoms then move, by 3.3 amu^½ Å in mass-weighted distance, and give 1.08 eV to phonons, so the emission peaks at 1.72 eV. Of that relaxation, 0.27 eV is the correction for the cell's size, mostly for the ions' polarisation beyond it. The motion and its forces are only those within the cell. By the forces that set off that motion, the phonons' mean energy is 67 meV, and so the Huang–Rhys factor is 16. That makes the band 0.64 eV wide at half its height in the cold, and 0.68 eV at 300 K. The two states' parabolas cross 0.68 eV up, which is the classical barrier to capture without light. Any error in HSE06's gap passes into these energies. Stiff modes rule the phonons' mean energy, so the Huang–Rhys factor is a lower bound. This isn't the light of a transition within Cr's own d or f shells, which wasn't calculated. In our tests of an earlier version of this method in GaN, emission peaks were 0.15 to 0.9 eV too low, or 4 to 26% of its gap.", "Where Cr has a partly filled d or f shell, its levels are less sure, since r²SCAN misplaces such a shell. The spin isn't settled, since in the first supercell, with three unpaired electrons the charge of −2 lies only about 0.13 eV higher than with five.", "N₂ is taken as no richer than at 1000 K and 1 bar, and all else is at 0 K. With the Fermi level less than 1.39 eV above the valence-band top, or less than 0.30 eV below the conduction-band bottom, its energy is below zero, so it would form until it had pushed the Fermi level back. No growth is in equilibrium with so unstable a crystal. ", "The size correction reaches 1.8 eV in the first supercell, so the energy at a charge of +3 and −3 is less sure. Its structure at a charge of −2 isn't described here, and may differ by bonds that are broken or made. HSE06 often makes so wide a gap too narrow, by a few tenths of an eV or, in the widest, by over 2 eV, so levels may lie further from one edge or both than is given, and one just inside the true gap may be missed. The edges' error also passes into the formation energies of charged states, and of those with a shallow or localised carrier.", "The chemical potentials rest on energies at 0 K in r²SCAN, by our DFT code, of the elements, the host and any competing phases, each relaxed within its symmetry and searched for lower magnetic states in small cells. Those phases were picked from lists of known and predicted crystals by earlier calculations and learned potentials' estimates, so one may have been missed. Unmeasured cells that seem to be only the host with a little of the guest weren't counted.", "The formation energy depends only on the difference between the two chemical potentials, and other pairs may give the same."], "on HSE06": ["Our DFT code then relaxed the perfect cell and eight of the defect's structures in HSE06, on the same lattice. The perfect cell's atoms moved by up to 0.01 Å, which gained 0.01 eV, and the defect's structures were given the same moves beforehand. The valence-band top and the gap of 5.04 eV are HSE06's by our DFT code for the crystal's own cell, whose atoms were relaxed likewise, but on a k-mesh and with its symmetry kept. That narrowed the gap by 0.04 eV.", "At each structure's end our DFT code searched for a lower electronic state, with the net spin free. The atoms were held in that search, so it can miss a state that is lower only once they have moved. For the states that count it found none more than 0.03 eV lower.", "With r²SCAN, VASP also relaxed the states that are stable or nearly so in a larger supercell, of 240 atoms whose images lie 14.4 Å apart, and corrected them likewise. That changed their energies by −0.05 eV at +3, −0.01 eV at +2, −0.01 eV at +1, −0.01 eV at 0, 0.00 eV at −1, −0.02 eV at −2 and +0.01 eV at −3. HSE06 wasn't run in that cell, and its energies at those charges are given the same changes. Any other charge takes the change of the nearest one that was repeated.", "As the Fermi level rises through the gap, the defect's charge goes from +3 to +2, then +1, then 0, then −1, then −2. (+3/+2) lies 0.24 eV above the valence-band top and 4.81 eV below the conduction-band bottom. (+2/+1) lies 0.76 eV above the valence-band top and 4.29 eV below the conduction-band bottom. (+1/0) lies 2.40 eV above the valence-band top and 2.64 eV below the conduction-band bottom. (0/−1) lies 3.36 eV above the valence-band top and 1.69 eV below the conduction-band bottom. (−1/−2) lies 4.48 eV above the valence-band top and 0.57 eV below the conduction-band bottom.", "At a charge of +3, it has 4 N at 1.66 to 1.79 Å, where Al had 4 N at 1.85 to 1.93 Å. At a charge of +2, with one unpaired electron and 91% of the atoms' spin on one Cr, it has 4 N at 1.72 to 1.84 Å, where Al had 4 N at 1.85 to 1.93 Å. At a charge of +1, with two unpaired electrons and 92% of the atoms' spin on one Cr, it has 4 N at 1.75 to 1.90 Å, where Al had 4 N at 1.85 to 1.93 Å. At a charge of 0, with three unpaired electrons and 90% of the atoms' spin on one Cr, it has 4 N at 1.91 to 2.00 Å, where Al had 4 N at 1.85 to 1.93 Å. At a charge of −1, with four unpaired electrons and 84% of the atoms' spin on one Cr, it has 4 N at 2.03 to 2.07 Å, where Al had 4 N at 1.85 to 1.93 Å.", "The defect's own relaxation in HSE06 gained 0.05 eV at +3, 0.03 eV at +2, 0.02 eV at +1, 0.02 eV at 0, 0.03 eV at −1, 0.03 eV at −2 and 0.02 eV at −3.", "At a charge of +1 the defect can capture an electron from the conduction-band bottom, which frees 2.64 eV. The atoms then move, by 3.4 amu^½ Å in mass-weighted distance, and give 1.36 eV to phonons, so the emission peaks at 1.28 eV. Of that relaxation, 0.24 eV is the correction for the cell's size, mostly for the ions' polarisation beyond it. The motion and its forces are only those within the cell. By the forces that set off that motion, the phonons' mean energy is 76 meV, and so the Huang–Rhys factor is 18. That makes the band 0.76 eV wide at half its height in the cold, and 0.80 eV at 300 K. The two states' parabolas cross 0.30 eV up, which is the classical barrier to capture without light. Any error in HSE06's gap passes into these energies. Stiff modes rule the phonons' mean energy, so the Huang–Rhys factor is a lower bound. This isn't the light of a transition within Cr's own d or f shells, which wasn't calculated. This hybrid's light, as it's calculated here, wasn't checked against measurement.", "Where Cr has a partly filled d or f shell, its levels are less sure, since its starting structures and spins come from semilocal functionals, and a hybrid too can misplace such a shell. That near the valence-band top, and at so high a charge, (+3/+2) may not lie in the gap at all, given the error of the correction for the cell's size.", "HSE06 often makes so wide a gap too narrow, by a few tenths of an eV or, in the widest, by over 2 eV, so levels may lie further from one edge or both than is given, and one just inside the true gap may be missed."], "on DD-RSH-CAM": ["Our DFT code then relaxed the perfect cell and eight of the defect's structures in DD-RSH-CAM, on the same lattice. The perfect cell's atoms hardly moved. The valence-band top and the gap of 5.89 eV are DD-RSH-CAM's by our DFT code for the crystal's own cell, whose atoms were relaxed likewise, but on a k-mesh and with its symmetry kept. That hardly changed the gap. DD-RSH-CAM's share of exact exchange falls from 100% at short range to 23% at long range, which is the inverse of the crystal's electronic permittivity, and is half way between at 0.3 Å.", "At each structure's end our DFT code searched for a lower electronic state, with the net spin free. The atoms were held in that search, so it can miss a state that is lower only once they have moved. For the states that count it found none more than 0.03 eV lower.", "With r²SCAN, VASP also relaxed the states that are stable or nearly so in a larger supercell, of 240 atoms whose images lie 14.4 Å apart, and corrected them likewise. That changed their energies by −0.05 eV at +3, −0.01 eV at +2, −0.01 eV at +1, −0.01 eV at 0, 0.00 eV at −1, −0.02 eV at −2 and +0.01 eV at −3. DD-RSH-CAM wasn't run in that cell, and its energies at those charges are given the same changes. Any other charge takes the change of the nearest one that was repeated.", "As the Fermi level rises through the gap, the defect's charge goes from +3 to +2, then +1, then 0, then −1, then −2, then −3. (+3/+2) lies 0.10 eV above the valence-band top and 5.79 eV below the conduction-band bottom. (+2/+1) lies 0.65 eV above the valence-band top and 5.24 eV below the conduction-band bottom. (+1/0) lies 2.50 eV above the valence-band top and 3.40 eV below the conduction-band bottom. (0/−1) lies 3.80 eV above the valence-band top and 2.10 eV below the conduction-band bottom. (−1/−2) lies 5.20 eV above the valence-band top and 0.69 eV below the conduction-band bottom. (−2/−3) lies 5.70 eV above the valence-band top and 0.20 eV below the conduction-band bottom.", "That puts (+3/+2) 4.34 eV, (+2/+1) 3.84 eV, (+1/0) 2.28 eV, (0/−1) 1.49 eV and (−1/−2) 0.52 eV below HSE06's conduction-band bottom.", "At a charge of +3, it has 4 N at 1.66 to 1.78 Å, where Al had 4 N at 1.85 to 1.93 Å. At a charge of +2, with one unpaired electron and 82% of the atoms' spin on one Cr, it has 4 N at 1.71 to 1.83 Å, where Al had 4 N at 1.85 to 1.93 Å. At a charge of +1, with two unpaired electrons and 93% of the atoms' spin on one Cr, it has 4 N at 1.75 to 1.89 Å, where Al had 4 N at 1.85 to 1.93 Å. At a charge of 0, with three unpaired electrons and 92% of the atoms' spin on one Cr, it has 4 N at 1.91 to 2.00 Å, where Al had 4 N at 1.85 to 1.93 Å. At a charge of −1, with four unpaired electrons and 87% of the atoms' spin on one Cr, it has 4 N at 2.04 to 2.09 Å, where Al had 4 N at 1.85 to 1.93 Å.", "The defect's own relaxation in DD-RSH-CAM gained 0.12 eV at +3, 0.06 eV at +2, 0.03 eV at +1, 0.02 eV at 0, 0.10 eV at −1, 0.05 eV at −2 and 0.05 eV at −3.", "At a charge of +1 the defect can capture an electron from the conduction-band bottom, which frees 3.40 eV. The atoms then move, by 3.5 amu^½ Å in mass-weighted distance, and give 1.46 eV to phonons, so the emission peaks at 1.94 eV. Of that relaxation, 0.24 eV is the correction for the cell's size, mostly for the ions' polarisation beyond it. The motion and its forces are only those within the cell. By the forces that set off that motion, the phonons' mean energy is 83 meV, and so the Huang–Rhys factor is 18. That makes the band 0.82 eV wide at half its height in the cold, and 0.85 eV at 300 K. The two states' parabolas cross 0.65 eV up, which is the classical barrier to capture without light. Any error in DD-RSH-CAM's gap passes into these energies. Stiff modes rule the phonons' mean energy, so the Huang–Rhys factor is a lower bound. This isn't the light of a transition within Cr's own d or f shells, which wasn't calculated. This hybrid's light, as it's calculated here, wasn't checked against measurement.", "Where Cr has a partly filled d or f shell, its levels are less sure, since its starting structures and spins come from semilocal functionals, and a hybrid too can misplace such a shell. That near the valence-band top, and at so high a charge, (+3/+2) may not lie in the gap at all, given the error of the correction for the cell's size. That near the conduction-band bottom, and at so high a charge, (−2/−3) may not lie in the gap at all, given the error of the correction for the cell's size.", "In the study in r²SCAN, the last electron at a charge of −3 is bound hardly more deeply, if at all, than one that traps itself in the perfect crystal, which gains perhaps 0.32 eV with its self-interaction avoided. So it may belong or pass to the host, and that charge may not be stable."]}, "run_times": ["HSE06 single point, with a search for lower states, in our DFT code, 2 runs (96 atoms): 156 to 2,449 s each on 8 vCPUs (AMD EPYC, Intel Xeon).", "HSE06 relaxation, with a search for lower states, in our DFT code, 9 runs (96 atoms): 151 to 2,206 s each on 8 vCPUs (AMD EPYC, Intel Xeon).", "HSE06 band edges of the host in our DFT code (16 atoms): 18 s on 16 vCPUs (AMD EPYC).", "HSE06 relaxation of the host's own cell in our DFT code (16 atoms): 50 s on 8 vCPUs (AMD EPYC).", "HSE06 band edges of the host in our DFT code (16 atoms): 128 s on 8 vCPUs (Intel Xeon).", "DD-RSH-CAM single point, with a search for lower states, in our DFT code, 2 runs (96 atoms): 243 to 2,087 s each on 8 vCPUs (AMD EPYC, Intel Xeon).", "DD-RSH-CAM relaxation, with a search for lower states, in our DFT code, 9 runs (96 atoms): 151 to 3,500 s each on 8 vCPUs (AMD EPYC, Intel Xeon).", "DD-RSH-CAM band edges of the host in our DFT code (16 atoms): 27 s on 16 vCPUs (AMD EPYC).", "DD-RSH-CAM relaxation of the host's own cell in our DFT code (16 atoms): 93 s on 8 vCPUs (AMD EPYC).", "DD-RSH-CAM band edges of the host in our DFT code (16 atoms): 83 s on 8 vCPUs (AMD EPYC).", "HSE06 single point of a reference in our DFT code, 2 runs (1 to 2 atoms): 12 to 151 s each on 8 vCPUs (AMD EPYC, Intel Xeon).", "r²SCAN single point, with a search for lower states, in our DFT code, 7 runs (96 atoms): 30 to 111 s each on 8 vCPUs (AMD EPYC, Intel Xeon).", "r²SCAN single point of a reference in our DFT code, 2 runs (1 to 2 atoms): 3 to 21 s each on 8 vCPUs (AMD EPYC, Intel Xeon).", "G₀W₀ of the host in our DFT code (16 atoms): 20 s on 16 vCPUs (AMD EPYC).", "G₀W₀ of a doped supercell in our DFT code (96 atoms): 66 s on 16 vCPUs (AMD EPYC)."]}